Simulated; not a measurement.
{"formula": "BaCrSn2F8", "space_group": "P-1", "property": "phonon spectrum", "method": {"name": "harmonic phonons by finite displacements in r²SCAN+U+rVV10", "program": "The DFT code for the forces and phonopy 4.13 for the interpolation, with our own scripts for the force constants and sums", "known_error": "In our tests of r²SCAN on magnetic insulators, mostly with a U, the highest optical frequency at Γ, without any longitudinal shift, was typically 1% from the measured one and at worst 35% (17 crystals), and the entropy, which lacks the spins' part, up to 22% too low (4)."}, "notes": ["The force constants are from frozen waves at 8 distinct wavevectors, on a superlattice that is at least 8 Å across.", "The LO–TO splitting is from Born charges and ε∞ found by perturbation theory with PBEsol+U, on the crystal as relaxed in PBEsol+U, with a U of 2.8 eV on Cr, so the longitudinal modes and the highest frequency are less sure than the rest.", "The optical frequencies at Γ are without the shift of the longitudinal modes.", "The sums over the modes are given whether or not the crystal survives to each temperature, and leave out anharmonicity, thermal expansion and the spins' part.", "An instability between the calculated wavevectors could be missed, as could a weak one to a uniform strain.", "The Debye temperature is that of a Debye spectrum with the same mean frequency, and can lie far from the usual one, which rests on the sound waves.", "The dispersion's lines are in the reciprocal axes of the conventional cell, and run from Γ up to the wave that doubles the primitive cell. A point with * is interpolated, which is least sure for the lowest branches, and can make a real mode imaginary. At ζ = 0 the longitudinal modes have their shift for that direction. On a superlattice under 10 Å across, a low mode with * can be off by half or more, as one was in our test of HfVGe. Here the interpolation may well make the lowest modes too soft.", "Wavevectors q are in the reciprocal axes of the conventional cell.", "The values leave out spin–orbit coupling.", "The remaining notes are on the crystal's structure and ground state.", "In our tests on five chlorides and bromides, the gap in r²SCAN with a U was up to 1.5 eV too narrow. We have tested no fluoride, whose gap may be several eV too narrow.", "r²SCAN+U+rVV10 can choose the wrong magnetic order, or give one to a crystal that really has none."], "caution": "Some of these results are doubtful; see the notes after them.", "structure": {"cell": {"a": 4.199, "b": 6.333, "c": 7.556, "alpha": 79.88, "beta": 68.04, "gamma": 87.25}, "sites": [["Ba", "1a", 0, 0, 0], ["Cr", "1b", 0, 0, 0.5], ["Sn", "2i", 0.3545, 0.4952, 0.2651], ["F", "2i", 0.2227, 0.8522, 0.6679], ["F", "2i", 0.1153, 0.404, 0.8117], ["F", "2i", 0.2984, 0.8655, 0.2792], ["F", "2i", 0.5243, 0.7009, -0.0297]], "relaxed_in": "r²SCAN+U+rVV10 (U = 1 eV on Cr)", "starting_structure": "a calculated one from the Alexandria database"}, "values": {"has_imaginary_modes": false, "highest_frequency_cm-1": 547, "optical_frequencies_at_gamma_cm-1": [65, 65, 79, 84, 87, 98, 118, 118, 129, 142, 144, 150, 163, 168, 186, 190, 198, 204, 228, 240, 256, 256, 266, 289, 301, 303, 314, 327, 367, 409, 459, 467, 502], "highest_longitudinal_frequency_at_gamma_cm-1": 547, "frequencies_at_zone_boundary_cm-1": {"q = (0, 1/2, 0)": [24, 45, 45, 58, 61, 79, 85, 96, 105, 116, 125, 128, 135, 145, 156, 165, 165, 177, 190, 202, 224, 242, 244, 255, 270, 271, 287, 304, 307, 325, 364, 369, 417, 467, 467, 511], "q = (0, 0, 1/2)": [25, 30, 59, 68, 68, 77, 80, 98, 101, 114, 121, 127, 144, 148, 150, 158, 158, 188, 196, 196, 205, 226, 233, 254, 255, 290, 296, 302, 314, 325, 361, 393, 424, 456, 473, 528], "q = (1/2, 1/2, 0)": [46, 52, 52, 69, 82, 90, 92, 93, 96, 104, 127, 142, 146, 151, 163, 168, 172, 183, 197, 207, 221, 244, 248, 251, 263, 286, 289, 310, 313, 342, 373, 400, 401, 474, 477, 504], "q = (0, 1/2, 1/2)": [46, 47, 56, 64, 74, 77, 84, 93, 98, 117, 127, 131, 137, 148, 153, 153, 170, 180, 189, 202, 216, 232, 235, 258, 270, 292, 300, 305, 320, 328, 341, 351, 412, 464, 493, 514], "q = (1/2, 0, 0)": [52, 56, 70, 75, 82, 83, 100, 105, 107, 109, 116, 144, 150, 158, 165, 170, 175, 188, 190, 220, 225, 230, 240, 257, 264, 270, 283, 289, 328, 344, 374, 386, 436, 468, 470, 503], "q = (1/2, 1/2, 1/2)": [55, 56, 63, 77, 80, 81, 90, 93, 97, 101, 127, 134, 149, 150, 161, 165, 173, 178, 196, 218, 224, 238, 250, 260, 267, 268, 299, 308, 316, 348, 368, 395, 404, 466, 479, 509], "q = (1/2, 0, 1/2)": [58, 65, 71, 73, 82, 84, 91, 97, 107, 119, 124, 143, 154, 154, 161, 169, 173, 188, 197, 197, 218, 232, 250, 263, 266, 277, 285, 286, 333, 337, 379, 385, 418, 469, 471, 510]}, "dispersion_cm-1": {"(ζ, 0, 0)": {"ζ = 0": [0, 0, 0, 65, 71, 80, 84, 93, 105, 119, 119, 129, 142, 148, 156, 163, 173, 190, 198, 203, 225, 232, 249, 256, 264, 266, 289, 303, 312, 327, 367, 392, 409, 459, 480, 516], "ζ = 1/4*": [24, 46, 60, 69, 74, 90, 92, 102, 105, 111, 128, 132, 143, 155, 158, 168, 177, 186, 194, 213, 229, 232, 240, 254, 261, 265, 284, 300, 326, 345, 363, 394, 413, 459, 477, 512], "ζ = 1/2": [52, 56, 70, 75, 82, 83, 100, 105, 107, 109, 116, 144, 150, 158, 165, 170, 175, 188, 190, 220, 225, 230, 240, 257, 264, 270, 283, 289, 328, 344, 374, 386, 436, 468, 470, 503]}, "(0, ζ, 0)": {"ζ = 0": [0, 0, 0, 65, 67, 81, 84, 87, 114, 119, 119, 129, 142, 149, 161, 163, 168, 186, 190, 198, 222, 235, 250, 256, 266, 269, 301, 303, 306, 327, 351, 367, 409, 459, 484, 511], "ζ = 1/4*": [18, 28, 43, 56, 70, 73, 83, 92, 112, 118, 122, 125, 141, 147, 156, 163, 169, 180, 194, 197, 225, 234, 250, 252, 268, 279, 288, 303, 306, 326, 356, 372, 412, 460, 479, 511], "ζ = 1/2": [24, 45, 45, 58, 61, 79, 85, 96, 105, 116, 125, 128, 135, 145, 156, 165, 165, 177, 190, 202, 224, 242, 244, 255, 270, 271, 287, 304, 307, 325, 364, 369, 417, 467, 467, 511]}, "(0, 0, ζ)": {"ζ = 0": [0, 0, 0, 65, 65, 79, 84, 87, 98, 119, 119, 129, 142, 144, 152, 163, 177, 190, 194, 198, 208, 229, 240, 256, 265, 266, 291, 303, 313, 327, 367, 402, 409, 459, 469, 524], "ζ = 1/4*": [17, 22, 46, 63, 69, 74, 82, 92, 100, 114, 123, 126, 145, 147, 151, 160, 168, 189, 193, 197, 207, 228, 236, 253, 256, 286, 291, 302, 314, 326, 363, 400, 415, 457, 472, 526], "ζ = 1/2": [25, 30, 59, 68, 68, 77, 80, 98, 101, 114, 121, 127, 144, 148, 150, 158, 158, 188, 196, 196, 205, 226, 233, 254, 255, 290, 296, 302, 314, 325, 361, 393, 424, 456, 473, 528]}}, "density_of_states": {"bin_width_cm-1": 40, "percent_of_modes": [2, 12, 14, 13, 11, 8, 10, 8, 6, 4, 3, 5, 3, 0]}, "mean_frequency_cm-1": 216, "mean_frequency_by_element_cm-1": {"Ba": 103, "Cr": 232, "Sn": 121, "F": 251}, "debye_temperature_of_the_mean_frequency_K": 414, "widest_gap_cm-1": 18, "branch_groups": [{"branches": 33, "range_cm-1": [0, 437], "kinetic_energy_percent": {"F": 66, "Sn": 18}}, {"branches": 3, "range_cm-1": [455, 547], "kinetic_energy_percent": {"F": 74, "Cr": 26}}], "zero_point_energy_meV_per_atom": 40.1, "vibrational_free_energy_meV_per_atom": {"50 K": 39, "100 K": 36, "200 K": 19, "298 K": -8, "600 K": -132, "1000 K": -354}, "vibrational_entropy_J_per_K_mol_atoms": {"50 K": 3.7, "100 K": 10.4, "200 K": 22.0, "298 K": 30.5, "600 K": 46.9, "1000 K": 59.4}, "isochoric_heat_capacity_J_per_K_mol_atoms": {"50 K": 6.4, "100 K": 13.2, "200 K": 19.9, "298 K": 22.3, "600 K": 24.2, "1000 K": 24.7}, "isochoric_specific_heat_at_298_K_J_per_g_K": 0.463, "mean_on_site_force_constant_N_per_m": {"Ba": 108, "Cr": 254, "Sn": 140, "F": 86}, "rms_displacement_along_one_axis_at_298_K_Å": null, "rms_displacement_along_one_axis_at_0_K_Å": null, "rms_displacement_by_axis_at_298_K_Å": null}, "ground_state": {"method": "r²SCAN+U+rVV10", "program": "dft", "energy_above_hull_meV_per_atom": 74, "magnetic_order": "antiferromagnetic"}, "notes_on_the_results": {"notes": ["No mode is imaginary at the wavevectors that were calculated. Between them the interpolation dips to 12i cm⁻¹ in a few modes, which is probably its own error.", "The zone's boundary is listed only where a wave doubles the cell. The softest mode there has 35% of its kinetic energy on Sn, 33% on Ba, 19% on F and 13% on Cr.", "The displacements are unsettled and may be far off, and the sums at 50 to 200 K are less sure than the rest, since they rest on the longest waves, which the interpolation makes too soft.", "The forces are those of its calculated antiferromagnetic order at 0 K.", "The remaining notes are on the crystal's structure and ground state.", "The crystal's relaxation moved far from the starting structure.", "The crystal's strongest bonds, judged by their lengths, formed layers before its relaxation, and now form a three-dimensional network."]}, "run_times": {"this_property": ["r²SCAN+U+rVV10 single point, 178 runs (spin-polarised): from 11 s (24 atoms, 48 k-points) to 48 s (48 atoms, 24 k-points) on 16 vCPUs (AMD EPYC), summing to 92 min.", "PBEsol+U single point, 3 runs (24 atoms, spin-polarised): from 10 s (36 k-points) to 25 s (112 k-points) on 16 vCPUs (AMD EPYC), summing to 46 s.", "PBEsol+U single point, 2 runs (24 atoms, 18 k-points, spin-polarised, light settings): 14 to 15 s each on 4 vCPUs (AMD EPYC).", "PBEsol+U search for the lowest filling of the orbitals, 2 runs (24 atoms, 8 k-points, spin-polarised, light settings): 13 to 14 s each on 4 vCPUs (AMD EPYC).", "PBEsol+U relaxation (24 atoms, 36 k-points, spin-polarised, 7 steps): 21 s on 16 vCPUs (AMD EPYC).", "PBEsol+U single point with band energies, 2 runs (24 atoms, 112 k-points, spin-polarised): 32 s (bands at 31 k-points) and 35 s (bands at 126 k-points) on 16 vCPUs (AMD EPYC).", "PBEsol+U DFPT permittivity and Born charges with their ground state (24 atoms, 45 k-points, further k-points of its own for the field's response, spin-polarised): 67 s on 16 vCPUs (AMD EPYC).", "phonopy, phonon spectrum and thermal properties from given force constants (12 atoms): 6 s on 4 vCPUs (AMD EPYC).", "phonopy, phonon density of states from given force constants (12 atoms): 3 s on 4 vCPUs (AMD EPYC).", "phonopy, phonon dispersion from given force constants (12 atoms): 1 s on 4 vCPUs (AMD EPYC).", "Together these used 25 vCPU-hours."]}}